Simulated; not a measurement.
{"formula": "Rb2LaCeSe4", "space_group": "P2/m", "property": "altermagnetism and spin splitting", "method": {"name": "r²SCAN+rVV10", "program": "dft", "known_error": "Its classing of a given order agreed with a second analysis for all 137 antiferromagnets in our tests, so it is as sure as the calculated order and structure."}, "notes": ["These values belong to the calculated collinear order, which may well not be the real one, and another order would have others.", "The remaining notes are on the crystal's structure and ground state.", "r²SCAN leaves the 4f electron of trivalent Ce at the Fermi level, which can make an insulator a metal. A partly filled 4f shell has several states in r²SCAN, and a calculation can end in one that is up to 0.1 eV per atom above the lowest.", "r²SCAN+rVV10 can choose the wrong magnetic order, or give one to a crystal that really has none."], "caution": "The crystal's structure or ground state is in some doubt; see the notes after the results.", "values": {"is_altermagnet": false, "largest_spin_moment_within_a_sphere_μB": 1.02}, "structure": {"cell": {"a": 7.651, "b": 4.417, "c": 8.28, "beta": 107.94}, "sites": [["Rb", "1a", 0, 0, 0], ["Rb", "1e", 0.5, 0.5, 0], ["La", "1f", 0, 0.5, 0.5], ["Ce", "1g", 0.5, 0, 0.5], ["Se", "2m", 0.2371, 0, 0.7045], ["Se", "2n", 0.2678, 0.5, 0.2966]], "relaxed_in": "r²SCAN+rVV10", "starting_structure": "a calculated one from the Alexandria database"}, "ground_state": {"method": "r²SCAN+rVV10", "program": "dft", "energy_above_hull_meV_per_atom": 0, "magnetic_order": "antiferromagnetic", "kind_of_order_is_decided_in_this_method": false}, "notes_on_the_results": {"notes": ["In the calculated order, spins are opposed in all of the Ce–Ce pairs at 4.42 Å. The real crystal's pattern can be another.", "It isn't an altermagnet, since a translation takes one spin's atoms to the other's, which makes the two spins' bands the same at every k-point. None of the orders that were searched is one.", "The remaining notes are on the crystal's structure and ground state.", "The magnetic order is undecided, since the lowest states are too close to rank with confidence.", "The gap depends on the order: in r²SCAN+rVV10 and on the same k-points, another state, with a net moment of 1.0 μB per formula unit, has a gap that is 0.08 eV narrower.", "Beside the open 4f shell of trivalent Ce, the gap in r²SCAN+rVV10 usually opens at the 4f levels, and one of this size was typically a third of HSE06's in our tests."]}}